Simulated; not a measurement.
{"formula": "SrCaB5O9Cl·H2O", "space_group": "P1", "property": "Raman spectrum", "method": {"name": "harmonic modes at Γ, from force constants, Born charges and Raman tensors by perturbation theory in r²SCAN, with Placzek's formula for a powder's areas at 532 nm and 300 K, off resonance", "program": "The DFT code, with our own scripts for the modes, their symmetries and their areas", "known_error": "In our tests on 40 insulators, half of 110 measured Raman lines were met within 1.4%, and nine in ten within 7%; the line of largest area was the one that is measured strongest in 8 of 10 crystals (whose spectra we took from memory), and no efficiency was set against a measured one."}, "notes": ["Strongest means of largest area. Widths aren't calculated, and a narrow line may stand taller.", "Only a few kinds of bond are examined in naming a mode's motion, so it may also stretch others.", "Stability away from Γ wasn't calculated.", "The remaining notes are on the crystal's structure and ground state.", "The gap in r²SCAN is typically 20 to 30% too narrow, by our tests."], "caution": "Some of these results are doubtful; see the notes after them.", "values": {"lines_allowed_by_symmetry": 57, "strongest_line_cm-1": 3491, "strongest_line_percent_of_area": 20, "strongest_line_efficiency_1e-9_per_cm_per_sr": 21, "total_efficiency_1e-9_per_cm_per_sr": 100, "lines": [{"frequency_cm-1": 47, "symmetry": "A", "area_percent_of_strongest": null, "kinetic_energy_and_motion": "Sr 62%, Cl 16%, O 15%"}, {"frequency_cm-1": 69, "symmetry": "A", "area_percent_of_strongest": 36, "kinetic_energy_and_motion": "Cl 46%, O 40%"}, {"frequency_cm-1": 115, "symmetry": "A", "area_percent_of_strongest": 5, "kinetic_energy_and_motion": "Cl 50%, O 31%"}, {"frequency_cm-1": 122, "symmetry": "A", "area_percent_of_strongest": 3, "kinetic_energy_and_motion": "Sr 33%, O 32%, Cl 16%"}, {"frequency_cm-1": 124, "symmetry": "A", "area_percent_of_strongest": 3, "kinetic_energy_and_motion": "Sr 41%, O 21%, Cl 19%"}, {"frequency_cm-1": 145, "symmetry": "A", "area_percent_of_strongest": 4, "kinetic_energy_and_motion": "O 35%, Cl 29%, Sr 17%"}, {"frequency_cm-1": 152, "symmetry": "A", "area_percent_of_strongest": 3, "kinetic_energy_and_motion": "Ca 52%, O 24%, Sr 15%"}, {"frequency_cm-1": 161, "symmetry": "A", "area_percent_of_strongest": 4, "kinetic_energy_and_motion": "O 40%, Ca 30%"}, {"frequency_cm-1": 168, "symmetry": "A", "area_percent_of_strongest": 6, "kinetic_energy_and_motion": "O 61%, Ca 17%"}, {"frequency_cm-1": 184, "symmetry": "A", "area_percent_of_strongest": 10, "kinetic_energy_and_motion": "O 85%"}, {"frequency_cm-1": 204, "symmetry": "A", "area_percent_of_strongest": 7, "kinetic_energy_and_motion": "Ca 43%, O 38%"}, {"frequency_cm-1": 214, "symmetry": "A", "area_percent_of_strongest": 11, "kinetic_energy_and_motion": "O 62%, Cl 20%; shifts H₂O groups"}, {"frequency_cm-1": 222, "symmetry": "A", "area_percent_of_strongest": 6, "kinetic_energy_and_motion": "Cl 43%, O 30%, Ca 19%"}, {"frequency_cm-1": 241, "symmetry": "A", "area_percent_of_strongest": 5, "kinetic_energy_and_motion": "O 83%; shifts H₂O groups"}, {"frequency_cm-1": 252, "symmetry": "A", "area_percent_of_strongest": 3, "kinetic_energy_and_motion": "O 82%"}, {"frequency_cm-1": 286, "symmetry": "A", "area_percent_of_strongest": 3, "kinetic_energy_and_motion": "O 54%, Ca 38%"}, {"frequency_cm-1": 334, "symmetry": "A", "area_percent_of_strongest": 14, "kinetic_energy_and_motion": "O 87%"}, {"frequency_cm-1": 337, "symmetry": "A", "area_percent_of_strongest": 6, "kinetic_energy_and_motion": "O 91%"}, {"frequency_cm-1": 357, "symmetry": "A", "area_percent_of_strongest": 7, "kinetic_energy_and_motion": "O 89%"}, {"frequency_cm-1": 373, "symmetry": "A", "area_percent_of_strongest": 3, "kinetic_energy_and_motion": "O 85%"}, {"frequency_cm-1": 427, "symmetry": "A", "area_percent_of_strongest": 4, "kinetic_energy_and_motion": "O 84%, B 15%"}, {"frequency_cm-1": 446, "symmetry": "A", "area_percent_of_strongest": 2, "kinetic_energy_and_motion": "O 83%, B 16%"}, {"frequency_cm-1": 460, "symmetry": "A", "area_percent_of_strongest": 14, "kinetic_energy_and_motion": "O 90%"}, {"frequency_cm-1": 484, "symmetry": "A", "area_percent_of_strongest": 7, "kinetic_energy_and_motion": "O 81%, B 19%"}, {"frequency_cm-1": 525, "symmetry": "A", "area_percent_of_strongest": 5, "kinetic_energy_and_motion": "O 73%, B 17%"}, {"frequency_cm-1": 543, "symmetry": "A", "area_percent_of_strongest": 22, "kinetic_energy_and_motion": "H 71%, O 24%; turns H₂O groups"}, {"frequency_cm-1": 571, "symmetry": "A", "area_percent_of_strongest": 6, "kinetic_energy_and_motion": "O 72%, B 24%"}, {"frequency_cm-1": 603, "symmetry": "A", "area_percent_of_strongest": 5, "kinetic_energy_and_motion": "O 75%, B 24%"}, {"frequency_cm-1": 617, "symmetry": "A", "area_percent_of_strongest": 4, "kinetic_energy_and_motion": "O 55%, B 38%"}, {"frequency_cm-1": 638, "symmetry": "A", "area_percent_of_strongest": 6, "kinetic_energy_and_motion": "O 63%, B 34%"}, {"frequency_cm-1": 651, "symmetry": "A", "area_percent_of_strongest": 2, "kinetic_energy_and_motion": "O 73%, B 24%"}, {"frequency_cm-1": 665, "symmetry": "A", "area_percent_of_strongest": 7, "kinetic_energy_and_motion": "B 50%, O 39%"}, {"frequency_cm-1": 681, "symmetry": "A", "area_percent_of_strongest": 4, "kinetic_energy_and_motion": "B 60%, O 36%"}, {"frequency_cm-1": 708, "symmetry": "A", "area_percent_of_strongest": 13, "kinetic_energy_and_motion": "H 68%, O 18%; turns H₂O groups"}, {"frequency_cm-1": 727, "symmetry": "A", "area_percent_of_strongest": 2, "kinetic_energy_and_motion": "O 77%"}, {"frequency_cm-1": 750, "symmetry": "A", "area_percent_of_strongest": 18, "kinetic_energy_and_motion": "O 62%, B 26%"}, {"frequency_cm-1": 780, "symmetry": "A", "area_percent_of_strongest": 12, "kinetic_energy_and_motion": "H 51%, O 36%"}, {"frequency_cm-1": 814, "symmetry": "A", "area_percent_of_strongest": 2, "kinetic_energy_and_motion": "O 53%, B 30%, H 17%"}, {"frequency_cm-1": 819, "symmetry": "A", "area_percent_of_strongest": "<1", "kinetic_energy_and_motion": "O 65%, B 31%"}, {"frequency_cm-1": 848, "symmetry": "A", "area_percent_of_strongest": 1, "kinetic_energy_and_motion": "O 56%, B 42%; stretches B–O"}, {"frequency_cm-1": 865, "symmetry": "A", "area_percent_of_strongest": 3, "kinetic_energy_and_motion": "O 55%, B 42%; stretches B–O"}, {"frequency_cm-1": 907, "symmetry": "A", "area_percent_of_strongest": 1, "kinetic_energy_and_motion": "B 62%, O 38%; stretches B–O"}, {"frequency_cm-1": 917, "symmetry": "A", "area_percent_of_strongest": 3, "kinetic_energy_and_motion": "B 53%, O 46%; stretches B–O"}, {"frequency_cm-1": 938, "symmetry": "A", "area_percent_of_strongest": 1, "kinetic_energy_and_motion": "B 58%, O 42%; stretches B–O"}, {"frequency_cm-1": 975, "symmetry": "A", "area_percent_of_strongest": "<1", "kinetic_energy_and_motion": "B 60%, O 40%; stretches B–O"}, {"frequency_cm-1": 1004, "symmetry": "A", "area_percent_of_strongest": 2, "kinetic_energy_and_motion": "B 56%, O 44%; stretches B–O"}, {"frequency_cm-1": 1099, "symmetry": "A", "area_percent_of_strongest": 2, "kinetic_energy_and_motion": "B 63%, O 36%; stretches B–O"}, {"frequency_cm-1": 1111, "symmetry": "A", "area_percent_of_strongest": 3, "kinetic_energy_and_motion": "O 59%, B 40%; stretches B–O"}, {"frequency_cm-1": 1140, "symmetry": "A", "area_percent_of_strongest": 7, "kinetic_energy_and_motion": "O 51%, B 49%; stretches B–O"}, {"frequency_cm-1": 1164, "symmetry": "A", "area_percent_of_strongest": 5, "kinetic_energy_and_motion": "B 68%, O 31%; stretches B–O"}, {"frequency_cm-1": 1318, "symmetry": "A", "area_percent_of_strongest": "<1", "kinetic_energy_and_motion": "B 73%, O 27%; stretches B–O"}, {"frequency_cm-1": 1352, "symmetry": "A", "area_percent_of_strongest": "<1", "kinetic_energy_and_motion": "B 75%, O 25%; stretches B–O"}, {"frequency_cm-1": 1412, "symmetry": "A", "area_percent_of_strongest": "<1", "kinetic_energy_and_motion": "B 67%, O 32%; stretches B–O"}, {"frequency_cm-1": 1442, "symmetry": "A", "area_percent_of_strongest": "<1", "kinetic_energy_and_motion": "B 71%, O 28%; stretches B–O"}, {"frequency_cm-1": 1645, "symmetry": "A", "area_percent_of_strongest": 3, "kinetic_energy_and_motion": "H 91%; bends H₂O groups"}, {"frequency_cm-1": 3437, "symmetry": "A", "area_percent_of_strongest": 91, "kinetic_energy_and_motion": "H 95%; stretches O–H"}, {"frequency_cm-1": 3491, "symmetry": "A", "area_percent_of_strongest": 100, "kinetic_energy_and_motion": "H 94%; stretches O–H"}], "optical_modes_by_where_symmetry_allows_them": {"Raman and infrared": "57A"}, "mean_electronic_permittivity": 2.76}, "structure": {"cell": {"a": 6.384, "b": 6.464, "c": 6.621, "alpha": 75.85, "beta": 60.99, "gamma": 60.75}, "sites": [["Sr", "1a", 0.0281, -0.0275, -0.0132], ["Ca", "1a", 0.8871, 0.4576, 0.4484], ["H", "1a", -0.1093, 0.5753, 0.9981], ["H", "1a", 0.1861, 0.4042, 0.9389], ["B", "1a", 0.3522, 0.9789, 0.3301], ["B", "1a", 0.3779, 0.5693, 0.439], ["B", "1a", 0.4911, 0.1296, 0.5397], ["B", "1a", 0.5918, 0.0258, 0.8785], ["B", "1a", 0.9554, 0.8992, 0.4814], ["O", "1a", 0.0365, 0.5427, 0.0333], ["O", "1a", 0.1063, 0.0323, 0.3193], ["O", "1a", 0.1312, 0.6404, 0.4551], ["O", "1a", 0.2855, 0.1394, 0.497], ["O", "1a", 0.3972, 0.109, 0.8036], ["O", "1a", 0.4733, 0.7298, 0.4053], ["O", "1a", 0.5402, 0.3427, 0.4697], ["O", "1a", 0.5494, 0.0113, 0.1018], ["O", "1a", 0.7475, 0.9305, 0.4293], ["O", "1a", 0.8524, 0.9661, 0.7203], ["Cl", "1a", 0.6253, 0.5113, 0.9138]], "relaxed_in": "r²SCAN", "starting_structure": "a calculated one from the Materials Project"}, "ground_state": {"method": "r²SCAN", "program": "dft", "energy_above_hull_meV_per_atom": 0, "magnetic_order": "none"}, "notes_on_the_results": {"notes": ["Its lines under 50 cm⁻¹ aren't counted among the strongest, in the shares or in the efficiencies. They lie close to the laser's own line, and their areas go nearly as the inverse square of an unsure frequency. As calculated, and in percent of the strongest line above 50 cm⁻¹, the area is 49 at 47 cm⁻¹.", "The line at 3437 cm⁻¹ is 91% as strong as the strongest, so a small error could make them change places.", "In the vibration at 3491 cm⁻¹, with the largest move of an atom taken as 0.1 Å, the first-order changes of length include −0.02 to +0.11 Å for O–H (0.98 Å long).", "For the three strongest lines above 50 cm⁻¹, the sites with at least 15% of the kinetic energy are: H1 (92%) in the A line at 3491 cm⁻¹; H2 (92%) in the A line at 3437 cm⁻¹; Cl (46%) in the A line at 69 cm⁻¹. An element's sites are numbered in the structure's order.", "Polar modes are given at their transverse frequencies, with only the Raman area that is scattered within about 15 cm⁻¹ of those. Their longitudinal and oblique waves scatter at other frequencies, up to 3504 cm⁻¹, and are left out of the lines, the total and the shares.", "The remaining notes are on the crystal's structure and ground state.", "The crystal's relaxation moved far from the starting structure."]}, "run_times": {"this_property": ["r²SCAN DFPT Γ-point phonons, permittivity and Born charges with their ground state (20 atoms, 4×4×4 k-mesh, further k-points of its own for the field's response): 59 s on 16 vCPUs (AMD EPYC).", "r²SCAN DFPT Raman tensors and χ⁽²⁾ with their ground state (20 atoms, 3×3×3 k-mesh, further k-points of its own for the field's response): 73 s on 16 vCPUs (AMD EPYC).", "Together these used 35 vCPU-minutes."]}}